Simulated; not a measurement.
{"formula": "WOCl4", "space_group": "I4", "property": "the optical frequencies, with the atoms that move in each", "method": {"name": "lattice dynamics at Γ, starting from the crystal as relaxed in optB88-vdW", "program": "VASP 6.6.1", "run_in": "optB88-vdW", "as_run": ["VASP calculated the vibrations at Γ from displacements in optB88-vdW, for the relaxed crystal."], "in_general": "The harmonic frequencies at the zone centre of the primitive cell are calculated in the ground state's own method and magnetic order, for a metal or an insulator. They leave out the longitudinal shift, anharmonicity and the rest of the zone, so they can't show that a crystal is stable. Against 15 or more crystals' measurements, r²SCAN's and HSE06's highest frequency was typically 2 or 3% off, more if soft. Our DFT code gives the force constants, or VASP the forces on displaced atoms, from which our own scripts take them. The scripts impose the crystal's symmetry and the acoustic sum rule, and find the modes."}, "notes": ["VASP calculated the vibrations at Γ from displacements in optB88-vdW, for the relaxed crystal."], "values": {"lowest_optical_vibration_at_Γ_in_cm⁻¹": 83, "highest_vibration_at_Γ_without_the_longitudinal_shift_in_cm⁻¹": 770}, "structure": {"cell": {"a": 8.462, "c": 3.905}, "sites": [["W", "2a", 0, 0, 0], ["O", "2a", 0, 0, 0.4504], ["Cl", "8c", 0.071, 0.7383, 0.9314]], "relaxed_in": "optB88-vdW", "starting_structure": "a measured one from the Crystallography Open Database"}, "notes_on_the_results": {"notes": ["Optical vibrations at Γ in cm⁻¹, each with the element that has the largest share of its kinetic energy: 83 (100% Cl), 110 (100% Cl), 128 (×2, 92% Cl), 140 (×2, 85% Cl), 154 (59% Cl), 211 (100% Cl), 315 (100% Cl), 326 (×2, 51% O), 354 (×2, 58% Cl), 380 (99% Cl), 770 (94% O). In a polar crystal these are the transverse frequencies.", "Each element's frequency in cm⁻¹, if one of its atoms moved in every primitive cell, all in step, with the other atoms held, as a root mean square over sites and directions: W 193, O 506 and Cl 220. That leaves out the forces between an atom and its own copies, the nearest 3.9 Å away, so an atom that moved alone could be far faster. The root mean square of all the frequencies at Γ, with the three acoustic ones as zero, is 285 cm⁻¹."]}, "run_times": {"this_calculation": ["VASP, optB88-vdW forces in one displaced cell for Γ phonons, 12 runs (6 atoms, 160 k-points): 54 s to 3.6 min each on 16 vCPUs, summing to 22 min."]}}